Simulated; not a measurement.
{"formula": "Sr2InTaO6", "space_group": "I4/m", "property": "point defect", "of": {"defect": "Ti on Ta's site"}, "method": {"name": "HSE06 supercell at one k-point, with the atoms held where r²SCAN left them after a search in PBEsol, and corrected for its size", "program": "VASP 6.6.1, with our DFT code for the band gap and the permittivities, and pydefect 0.10.1 for the correction", "known_error": "Only two deep acceptors' levels were checked, which were 0.06 and 0.13 eV deeper than measured; it binds localised holes less deeply than our study in r²SCAN, by up to 2 eV in the widest gaps."}, "notes": ["Charges from +3 to −2 were calculated, in a supercell of 60 atoms whose images lie 9.9 Å apart. There, at one mean-value k-point, away from Γ, VASP relaxed 18 defect structures with PBEsol, and then, with r²SCAN, the best at each charge that the defect held. A relaxation stops, often at its first step in the second functional, once it is predicted to gain under 4 meV more in the first or 8 meV in the second, and that gain is counted. One that runs out of steps may have up to 50 meV left. The size correction (after Kumagai and Oba) uses a static permittivity of 20 to 28 by axis.", "Where Ti has a partly filled d or f shell, its levels are less sure, since its structures and spins come from semilocal functionals, and a hybrid too can misplace such a shell.", "This Ti has no valence electron left to give once the defect's charge is −1, so at +1 the further holes are on the host's atoms. Only the nearest neighbours are listed, so longer bonds may be left out.", "The remaining notes are on the crystal's structure and ground state.", "A real form can lie above another if it is made at high pressure or temperature. DFT can also misrank two forms, as r²SCAN puts rutile above anatase, and hcp Co above bcc.", "In a wide-gap oxide of Ti, V, Nb, Ta, Mo or W, the gap in r²SCAN is typically 0 to 15% below the measured edge of absorption, by our tests."], "caution": "Some of these results are doubtful; see the notes after them.", "structure": {"cell": {"a": 5.707, "c": 8.248}, "sites": [["Sr", "4d", 0, 0.5, 0.25], ["In", "2a", 0, 0, 0], ["Ta", "2b", 0, 0, 0.5], ["O", "4e", 0, 0, 0.2596], ["O", "8h", 0.2063, 0.3144, 0]], "relaxed_in": "r²SCAN", "starting_structure": "a calculated one from the Materials Project"}, "values": {"host_band_gap_eV": 5.9, "stable_charges": [1, -1, -2], "further_charges_may_be_stable": true, "transition_levels": [{"charges": "+1/-1", "above_valence_band_eV": 1.19, "below_conduction_band_eV": 4.71}, {"charges": "-1/-2", "above_valence_band_eV": 5.01, "below_conduction_band_eV": 0.88}]}, "ground_state": {"method": "r²SCAN", "program": "our DFT code", "energy_above_hull_meV_per_atom": 7, "magnetic_order": "none"}, "notes_on_the_results": {"notes": ["The perfect crystal gains by a distortion that a defect or a carrier set off in another calculation, so it is probably unstable at 0 K, and these numbers are for the undistorted form.", "VASP then ran HSE06 on six of the defect's structures and on the perfect cell, with the atoms held. Those are the states that were stable in r²SCAN or might become so, with any other spin that lay lowest in PBEsol but that neither of the two could hold, and the hybrid hasn't tested any other charge. The valence-band top is the perfect cell's highest level, moved by r²SCAN's step from its k-point to the true top, and the gap of 5.9 eV is HSE06's by our DFT code. These values leave out spin–orbit coupling, which narrows the ground state's gap by 0.04 eV.", "A charge of +2 isn't counted, since in r²SCAN the last carrier at +2 lies on the host, and is repelled by the defect.", "As the Fermi level rises through the gap, the defect's charge seems to go from +2 to +1, then −1, then −2. (+2/+1) isn't settled, and came out 0.47 eV above the valence-band top and 5.43 eV below the conduction-band bottom. (+1/−1) lies 1.19 eV above the valence-band top and 4.71 eV below the conduction-band bottom. It takes more than one electron at once (negative U), and there the charge 0 lies 0.32 eV higher. (−1/−2) lies 5.01 eV above the valence-band top and 0.88 eV below the conduction-band bottom.", "Counting from the valence-band top, the study from r²SCAN's energies, in the same gap, has (+2/+1) at 0.65 eV; (+1/0) unsettled at 0.98 eV; (0/−1) at 1.19 eV; (−1/−2) at 5.42 eV. That study's energy at a charge of 0 isn't plain r²SCAN's, whose self-interaction tends to spread a carrier. The trapped hole's energy is taken from its orbital, as calculated in the same structure without that carrier. Not all of that study's levels are settled.", "At a charge of −1, it has 6 O at 1.97 Å, where Ta had 6 O at 1.98 Å. At a charge of −2, with one unpaired electron and 95% of the atoms' spin on one Ti, it has 6 O at 2.02 to 2.07 Å, where Ta had 6 O at 1.98 Å. At a charge of +1, it has 6 O at 1.83 to 2.10 Å, where Ta had 6 O at 1.98 Å, and lies 0.3 Å off the site, and one O atom has moved 0.9 Å off its site, and two O have formed a bond of 1.52 Å. At a charge of +2, with one unpaired electron and 81% of the atoms' spin on two O, it has 6 O at 1.80 to 2.18 Å, where Ta had 6 O at 1.98 Å, and lies 0.4 Å off the site, and one O atom has moved 1.1 Å off its site, and two O have formed a bond of 1.45 Å.", "At a charge of +1, HSE06 leaves a force of 0.9 eV/Å, net of any in the perfect cell, on an atom, so that state might gain up to some tenths of an eV by relaxing. With self-interaction taken out, the study in r²SCAN traps a hole 1.19 eV from the valence-band top, at a charge of 0. Methods can differ by half an eV or more on such a carrier, even on one structure.", "In the study in r²SCAN, the last electron at a charge of −2 is bound hardly more deeply, if at all, than one that traps itself in the perfect crystal, which gains 0.48 eV with its self-interaction avoided. So it may belong or pass to the host, and that charge may not be stable. In such a compound of Ta, HSE06's gap may be too wide as well as too narrow, and the levels' depths err with it.", "The remaining notes are on the crystal's structure and ground state.", "The crystal lies 7 meV per atom above another structure of this formula, a measured one (COD 1544359) in space group P2_1/c."]}, "run_times": {"this_property": ["Our DFT code, HSE06 single point with band energies (10 atoms, 4×4×4 k-mesh, bands at 3 k-points): 43 s on 16 vCPUs (AMD EPYC).", "Our DFT code, r²SCAN single point with band energies (10 atoms, 5×5×5 k-mesh, bands at 4 k-points): 7 s on 4 vCPUs (AMD EPYC).", "Our DFT code, r²SCAN DFPT Γ-point phonons, permittivity and Born charges with their ground state (10 atoms, 4×4×4 k-mesh, further k-points of its own for the field's response): 16 s on 16 vCPUs (AMD EPYC).", "pydefect, finite-size charge corrections, 33 runs: 2 to 3 s each on 4 vCPUs, summing to 86 s.", "Its runs, timed or not, include those on the perfect crystal, and the semilocal search for the defect's structures."]}}